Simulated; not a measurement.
{"formula": "KLaPuCl6", "space_group": "P-31c", "property": "band gap", "method": {"name": "HSE06, without phonons or spin–orbit coupling", "program": "dft", "known_error": "We have no test on such magnets, and in our tests on four magnetic dioxides of actinides HSE06 missed the measured gap by 0.3 eV on average."}, "notes": ["Spin–orbit coupling, which is left out, splits the 5f bands of plutonium, and may change this gap markedly.", "HSE06 with spin–orbit coupling isn't set up here for magnets.", "The remaining notes are on the crystal's structure and ground state.", "A partly filled 5f shell has several states in r²SCAN, and a calculation can end in one that is up to 0.1 eV per atom above the lowest, with another gap and another ranking of the magnetic orders.", "r²SCAN puts the filled 5f levels of plutonium too high and the empty ones too low, so the real gap may be much wider than r²SCAN's, as it was by 1.5 to 2 eV in our tests of three dioxides.", "The ground state's two gaps alone don't show whether spin–orbit coupling has inverted the bands.", "r²SCAN+rVV10 can choose the wrong magnetic order, or give one to a crystal that really has none."], "caution": "The crystal's structure or ground state is in some doubt; see the notes after the results.", "structure": {"cell": {"a": 7.386, "c": 12.51}, "sites": [["K", "2b", 0, 0, 0], ["La", "2c", "1/3", "2/3", 0.25], ["Pu", "2d", "2/3", "1/3", 0.25], ["Cl", "12i", 0.0021, 0.3601, 0.1282]], "relaxed_in": "r²SCAN+rVV10", "starting_structure": "a calculated one from the Alexandria database"}, "values": {"band_gap_eV": 1.61, "gap_type": "direct", "valence_top_at": "M", "conduction_bottom_at": "M", "least_direct_gap_eV": 1.61, "band_gap_with_spin_orbit_eV": null}, "ground_state": {"method": "r²SCAN+rVV10", "program": "dft", "energy_above_hull_meV_per_atom": 103, "band_gap_eV": 0.57, "band_gap_with_spin_orbit_eV": 0.37, "magnetic_order": "ferromagnetic", "kind_of_order_is_decided_in_this_method": false}, "notes_on_the_results": {"notes": ["Both edges belong to the majority spin.", "The valence bands are as high at Γ, to within 0.01 eV.", "The remaining notes are on the crystal's structure and ground state.", "The ground state's moments on plutonium are the spins alone, without the orbital moments that spin–orbit coupling brings. The real moments on plutonium, and their order, may be quite different, or they may vanish.", "The magnetic order is undecided, since the lowest states are too close to rank with confidence."]}, "run_times": {"this_property": ["HSE06 single point with band energies (18 atoms, 18 k-points, bands at 4 k-points, spin-polarised): 9.8 min on 16 vCPUs (Intel Xeon).", "HSE06 single point with band energies (18 atoms, 18 k-points, bands at 4 k-points, spin-polarised): 4.1 min on 32 vCPUs (Intel Xeon).", "PBEsol+U single point, 2 runs (18 atoms, 2×2×2 k-mesh, spin-polarised): 24 to 25 s each on 4 vCPUs (Intel Xeon).", "PBEsol+U search for the lowest filling of the orbitals (18 atoms, 2×2×2 k-mesh, spin-polarised, light settings): 29 s on 4 vCPUs (Intel Xeon).", "Together these used 4.9 vCPU-hours."]}}